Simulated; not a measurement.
{"formula": "La5Pt2As", "space_group": "I4/mcm", "property": "relaxed structure and formation energy", "method": {"name": "r²SCAN", "program": "dft", "known_error": "On alloys and other crystals with few anions or none in our tests, it missed measured formation enthalpies by 0.05 eV per atom and volumes by 1.5% on average. Its competing phases and elements may have used any of our builds. Put on one zero, their energies agreed within 0.13 meV per atom in nine of ten, but about one magnetic run in fifty ended in another state."}, "notes": ["A learned potential took the relaxation's first steps, and DFT finished it. No distortion of lower symmetry was looked for, except any that an order of spins or orbitals brings, so the crystal may be unstable against one.", "The values with spin–orbit coupling rest on a further run, with no atom moved. All the others leave it out.", "The hull is built from a list of measured and predicted phases of these elements, in the same method. Most of those were relaxed by a learned potential and then loosely by DFT, which in a few left the potential's cell as it was.", "In our tests the cohesive energies of 22 transition metals missed by 0.4 eV per atom on average, and a compound carries its elements' errors in proportion.", "The states at the Fermi level are averaged over about 0.1 eV.", "A label such as La1 counts that element's sites, in the structure's order.", "The formation energy is relative to double hcp La, fcc Pt and black As (not its usual form).", "Our list of phases has no other structure of this formula, so none was compared."], "values": {"formation_energy_eV_per_atom": -1.061, "energy_above_hull_meV_per_atom": 86, "cohesive_energy_eV_per_atom": 5.3, "band_gap_eV": 0.0, "states_at_fermi_level_per_eV_per_atom": 0.7, "unenhanced_sommerfeld_coefficient_mJ_per_K2_per_mol_of_atoms": 1.66, "density_g_per_cm3": 8.54, "volume_Å3_per_atom": 28.17, "magnetic_order": "none", "formation_energy_with_spin_orbit_eV_per_atom": -1.056, "band_gap_with_spin_orbit_eV": 0.0, "states_at_fermi_level_with_spin_orbit_per_eV_per_atom": 0.66, "dimensions_of_bonding": 3, "is_polar": false, "nearest_neighbours_Å": {"La–Pt": 3.02, "La–As": 3.31}, "neighbours": {"La1": "4 Pt at 3.21 Å, 2 As at 3.31 Å and 8 La at 3.62 Å", "La2": "3 Pt (1 at 3.02 and 2 at 3.10 Å), 2 As at 3.41 Å and 7 La at 3.54 to 3.90 Å", "Pt": "8 La (2 at 3.02, 4 at 3.10 and 2 at 3.21 Å) and 1 Pt at 3.18 Å", "As": "10 La (2 at 3.31 and 8 at 3.41 Å)"}, "lowest_mixture_of_other_formulas": [{"formula": "La7Pt3", "space_group": "P6_3mc", "share_of_atoms": 0.556, "formation_energy_eV_per_atom": -0.844, "structure_is_from": "the Materials Project"}, {"formula": "LaAs", "space_group": "Fm-3m", "share_of_atoms": 0.25, "formation_energy_eV_per_atom": -1.838, "structure_is_from": "the Materials Project"}, {"formula": "La4Pt3", "space_group": "R-3c", "share_of_atoms": 0.194, "formation_energy_eV_per_atom": -1.126, "structure_is_from": "Alexandria"}], "energy_above_that_mixture_meV_per_atom": 86}, "structure": {"cell": {"a": 8.256, "c": 13.227}, "sites": [["La", "4c", 0, 0, 0], ["La", "16l", 0.1608, 0.6608, 0.142], ["Pt", "8h", 0.3638, 0.8638, 0], ["As", "4a", 0, 0, 0.25]], "relaxed_in": "r²SCAN", "before_relaxation": {"source": "a guess, made by putting other elements into a structure that a learned potential had relaxed, and scaling its cell", "space_group": "I4/mcm", "cell": {"a": 8.062, "c": 13.658}, "sites": [["La", "4c", 0, 0, 0], ["La", "16l", 0.1558, 0.6558, 0.1394], ["Pt", "8h", 0.3592, 0.8592, 0], ["As", "4a", 0, 0, 0.25]]}}, "notes_on_the_results": {"notes": ["No lower state came from starting with parallel or opposed spins."]}, "run_times": {"relaxation_and_ground_state": ["The learned potential PET-MAD, first guess at the structure, which DFT may not use (16 atoms): 10 s on 4 vCPUs (AMD EPYC).", "r²SCAN single point, 8 runs (16 atoms): from 16 s (75 k-points, light settings) to 4.0 min (75 k-points, spin-polarised, light settings) on 4 vCPUs (Intel Xeon), summing to 9.5 min.", "r²SCAN single point, 3 runs (16 atoms, 75 k-points, spin-polarised, light settings): 7 to 47 s each on 16 vCPUs (AMD EPYC), summing to 71 s.", "r²SCAN relaxation (16 atoms, 5×5×5 k-mesh, 5 steps): 23 s on 16 vCPUs (Intel Xeon).", "r²SCAN single point with band energies (16 atoms, 5×5×5 k-mesh, bands at 59 k-points): 12 s on 16 vCPUs (AMD EPYC).", "r²SCAN single point with density of states (16 atoms, 75 k-points, 600-point k-mesh for the density of states): 12 s on 16 vCPUs (AMD EPYC).", "r²SCAN+SOC single point with density of states (16 atoms, 75 k-points, 600-point k-mesh for the density of states): 50 s on 16 vCPUs (AMD EPYC).", "Together these used 84 vCPU-minutes."]}}